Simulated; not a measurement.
{"formula": "C26H28N4O10", "space_group": "P-1", "property": "spin–orbit splittings at the band edges", "method": {"name": "r²SCAN with spin–orbit coupling", "program": "dft", "known_error": "In our tests on 11 semiconductors with no atom heavier than tellurium, r²SCAN's split-off energies were typically 5% under the measured ones (in Carrier and Wei, arXiv:cond-mat/0403409), while its gaps are usually too narrow, and its spin splittings have had only one test against measurement (Sakano et al., arXiv:1205.3005)."}, "notes": ["The bands, and so the gap, were made self-consistent with spin–orbit coupling, with no atom moved.", "The crystal has an inversion, which with time reversal keeps every level twofold, so no band's spins are split.", "Coordinates of k are in the reciprocal axes of the conventional cell."], "caution": "The crystal's structure or ground state is in some doubt; see the notes after the results.", "structure": {"cell": {"a": 4.808, "b": 10.875, "c": 12.665, "alpha": 112.27, "beta": 96.28, "gamma": 93.5}, "sites": [["C", "2i", 0.0242, 0.0439, 0.4718], ["C", "2i", 0.0441, 0.4292, 0.3423], ["C", "2i", 0.0498, 0.5035, 0.2637], ["C", "2i", 0.1174, 0.8766, 0.6844], ["C", "2i", 0.1425, 0.6995, 0.0944], ["C", "2i", 0.1646, 0.9679, 0.6256], ["C", "2i", 0.1792, 0.3, 0.2947], ["C", "2i", 0.1837, 0.8988, 0.051], ["C", "2i", 0.26, 0.1412, 0.5139], ["C", "2i", 0.3164, 0.2305, 0.4538], ["C", "2i", 0.394, 0.0647, 0.6656], ["C", "2i", 0.4416, 0.1516, 0.6101], ["C", "2i", 0.4369, 0.7056, 0.953], ["H", "2i", 0.0659, 0.3411, 0.7576], ["H", "2i", 0.0152, 0.9246, 0.1037], ["H", "2i", 0.0955, 0.2439, 0.2045], ["H", "2i", 0.1738, 0.59, 0.6458], ["H", "2i", 0.1186, 0.9011, 0.9665], ["H", "2i", 0.1564, 0.4951, 0.4266], ["H", "2i", 0.2069, 0.599, 0.0739], ["H", "2i", 0.3694, 0.9715, 0.0931], ["H", "2i", 0.3529, 0.2398, 0.0172], ["H", "2i", 0.3595, 0.7089, 0.87], ["H", "2i", 0.4058, 0.3202, 0.3019], ["H", "2i", 0.3788, 0.7726, 0.3588], ["H", "2i", 0.4516, 0.6023, 0.9422], ["H", "2i", 0.4629, 0.9278, 0.2596], ["O", "2i", -0.0147, 0.7458, 0.1686], ["O", "2i", 0.084, 0.3884, 0.7028], ["O", "2i", 0.1652, 0.467, 0.1775], ["O", "2i", 0.2794, 0.8792, 0.767], ["O", "2i", 0.4787, 0.6858, 0.5158], ["N", "2i", 0.1254, 0.2136, 0.3567], ["N", "2i", 0.2481, 0.765, 0.0354]], "relaxed_in": "r²SCAN+rVV10", "starting_structure": "a measured one from the Crystallography Open Database"}, "values": {"r²SCAN_gap_without_the_coupling_eV": 1.99, "r²SCAN_gap_with_the_coupling_eV": 1.99, "valence_top_at": "near k = (−0.5, 0.46, 0.38)", "conduction_bottom_at": "near k = (−0.5, 0.46, 0.38)", "valence_spin_splitting_meV": 0, "valence_spin_splitting_coefficient_α_eV_Å": 0, "conduction_spin_splitting_meV": 0, "conduction_spin_splitting_coefficient_α_eV_Å": 0}, "ground_state": {"method": "r²SCAN+rVV10", "program": "dft", "energy_above_hull_meV_per_atom": 167, "magnetic_order": "none"}, "notes_on_the_results": {"notes": ["Without the coupling, neither edge is a threefold level that lies clear of the other bands, so no split-off energy is given.", "The remaining notes are on the crystal's structure and ground state.", "In our tests on crystals of molecules, so narrow a gap in r²SCAN+rVV10 was typically 25 to 40% narrower than HSE06's, which may itself be too narrow."]}, "run_times": {"this_property": ["r²SCAN single point, 2 runs (68 atoms): 13 s (20 k-points) and 14 s (72 k-points) on 16 vCPUs.", "r²SCAN single point with band energies, 2 runs (68 atoms, 20 k-points): 10 s (bands at 17 k-points) and 45 s (bands at 80 k-points) on 16 vCPUs.", "r²SCAN+SOC single point with band energies (68 atoms, 20 k-points, with a search for the band edges over many further k-points): 43 s on 16 vCPUs (Intel Xeon).", "Together these used 33 vCPU-minutes."]}}